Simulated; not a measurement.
{"step": "COOH* → CO2* + H*", "face": "Ir(100)", "about": "Part of a network of reactions for the thermal atomic layer deposition of Ir on itself. The slab was cut from the crystal at rev-vdW-DF2's lattice (a = 3.859 Å), and is 7.7 Å thick, with its lowest 60% of atoms held. In rev-vdW-DF2 its surface energy is 22% above that of the lowest face that was tried, (111). In rev-vdW-DF2's tests of this slab with Cl, CO and an adatom, a finer k-mesh than the energies' moved an energy of adsorption by up to 0.009 eV (0.5%), a wider cell (where the site was the same) by 0.02 eV (0.9%), and more held layers by 0.06 eV (3.3%), where the percentages are of those energies' mean size. This face is as it was cut. A real clean Ir(100) takes on a denser, nearly hexagonal top layer, which many adsorbates undo, and which wasn't calculated.", "method": "Plane-wave PAW DFT in our DFT code. rev-vdW-DF2 made the structures and vibrations, from starts that learned potentials proposed, and r²SCAN+rVV10, optB88-vdW and RPBE are single points on those structures. optB88-vdW is close kin to rev-vdW-DF2, so their agreement shows little, and RPBE has no dispersion, so it binds large fragments too weakly. A star marks what is adsorbed. Each fragment is alone in its cell on a clean face, where a film that grows is crowded and rough. Energies are electronic, with no zero-point energy unless they say so. The slab is Ir80, with its lowest 48 atoms held, in a cell of 1.19 nm² by 25 Å, with a dipole correction. Its k-mesh is 2×2 shifted for structures and 3×3 shifted for energies, which are extrapolated from a Gaussian smearing of 0.2 eV. Each energy had a search for lower electronic states. rev-vdW-DF2's also tested for a magnet, and the other methods have spin only where it found one. Wavenumbers are with the slab held still, so by the reduced mass the stretch of a bond to one of its atoms is too low, by up to about half where that atom is much the lighter. Reactants and products are each at their lowest found, and apart, from runs that aren't among those timed here. Atoms count as bonded within 1.22 times the sum of their covalent radii plus 0.1 Å, and hollows of different stacking aren't told apart.", "search": "The learned potential PET-MAD began 18 scans and 40 guesses with the bonds half made, and refined the lowest, which it also tried at 24 other places. Another learned potential climbed from 32 copies of the lowest tops. DFT tried 4 of the lowest paths, and a lower one may exist. Moves between sites and conformers are taken to be faster than the step. One calculator jumped between all these structures, which is the likely cause of any warning on its trajectory's energy.", "known_errors": ["Against 15 barriers of small molecules on Ru, Rh, Ir and NiAl, derived from measurements (three are those of functionals that match molecular beams, one of them RPBE), the mean absolute error was 0.41 eV (46% of the mean size) in rev-vdW-DF2, 0.50 (55%) in r²SCAN+rVV10, 0.35 (39%) in optB88-vdW and 0.16 (18%) in RPBE. On average rev-vdW-DF2 put the 7 from the gas 0.56 eV (77%) too low, the 5 splittings on the surface 0.29 eV (31%) too low and the 3 recombinations 0.28 eV (22%) too high. In rev-vdW-DF2, 29 differences between them of over 0.2 eV (0.87 on average) were 58% off, and 86% had the right sign. So rev-vdW-DF2 missed our pass mark (0.2 eV and 25%, with differences under 50% off and 85% right in sign). RPBE met it. Trends between faces are barely tested. No measured case had a halogen, a precursor or a large ligand, or was on Mo or a silicide.", "A random 162 steps were searched again on PET-MAD alone, about three times as hard and from another seed. In rev-vdW-DF2 its top was over 0.1 eV lower (about 14% of a typical barrier) in 24, and that much higher in 11. Only 10 of the lower ones were converged saddles that lead to the products, and those were at most 0.5 eV lower.", "As a test of the program alone, VASP made r²SCAN+rVV10 single points on the same structures for 1099 steps of smaller fragments without spin. Its barriers differed from our DFT code's by a mean 0.004 eV (0.6% of their mean size), and by at most 0.03."], "outcome": "The top is a saddle that was converged on DFT's forces, with a negative curvature along its mode. DFT relaxations from its two sides gave the structures before and after it. Those could stop at 0.05 eV/Å, so either may be a shelf and no true minimum.", "top_above_the_reactants_eV": {"rev-vdW-DF2": 1.07, "r²SCAN+rVV10": 1.15, "optB88-vdW": 1.09, "RPBE": 1.16, "range": "0.09 eV, 8% of their mean size (0.08 eV without RPBE)"}, "reaction_energy_eV": {"rev-vdW-DF2": 0.23, "r²SCAN+rVV10": 0.1, "optB88-vdW": 0.28, "RPBE": 0.5, "range": "0.40 eV, 144% of their mean size (0.18 eV without RPBE)", "signs": "agree"}, "rates": {"about": "By transition-state theory, at kT/h over the highest in free energy of the top and the two sides, with no tunnelling, diffusion or count of equivalent paths. Where two fragments meet, a constant is per site, and is to be multiplied by both coverages. The adsorbate's atoms vibrate harmonically on a rigid slab, with imaginary modes and those under 50 cm⁻¹ raised to that, which understates the entropy of what is loosely bound.", "°C": [200, 300, 400], "forward": {"rev-vdW-DF2_zero_point_change_to_the_top_eV": -0.21, "rev-vdW-DF2_prefactor_over_the_top_at_300_°C_per_s": "4.6e+12", "log10_rate_constant_per_s": {"rev-vdW-DF2": [3.5, 5.1, 6.3], "r²SCAN+rVV10": [2.5, 4.4, 5.6], "optB88-vdW": [3.2, 4.9, 6.1], "RPBE": [2.5, 4.3, 5.6], "range": [1.0, 0.8, 0.7], "range_without_RPBE": [1.0, 0.7, 0.7]}}, "backward": {"rev-vdW-DF2_zero_point_change_to_the_top_eV": -0.04, "rev-vdW-DF2_prefactor_over_the_top_at_300_°C_per_s": "2.2e+13", "log10_rate_constant_per_s": {"rev-vdW-DF2": [4.7, 6.3, 7.4], "r²SCAN+rVV10": [2.4, 4.4, 5.8], "optB88-vdW": [5.0, 6.5, 7.6], "RPBE": [6.7, 7.9, 8.7], "range": [4.3, 3.5, 2.9], "range_without_RPBE": [2.6, 2.1, 1.8]}}}, "in_rev-vdW-DF2": {"apart": {"COOH*": "O to 1 Ir; C to 1 Ir", "H*": "H to 2 Ir", "CO2*": "O to 1 Ir; C to 2 Ir; O to 2 Ir"}, "along_the_path": {"before": {"eV_against_the_top_on_the_structures_mesh": -1.05, "parting_O3–H4_Å": 0.98, "bonded": "O to 1 Ir; C to 1 Ir"}, "top": {"eV_against_the_top_on_the_structures_mesh": 0.0, "parting_O3–H4_Å": 1.38, "bonded": "O to 1 Ir; C to 1 Ir; H to 1 Ir"}, "after": {"eV_against_the_top_on_the_structures_mesh": -0.79, "parting_O3–H4_Å": 3.19, "bonded": "O to 1 Ir; C to 1 Ir; H to 1 Ir"}}, "at_the_top": {"bonds_to_the_slab_Å": {"O1–Ir(s)": [2.11], "C2–Ir(s)": [2.05], "H4–Ir(s)": [1.78]}, "own_bonds_Å": {"O1–C2": 1.29, "C2–O3": 1.27}, "bader_charge_e": -0.37, "bader_charges_e": {"O1": -1.01, "C2": 1.4, "O3": -1.03, "H4": 0.26}, "work_function_eV": {"clean": 5.81, "with_it": 6.13}, "d_band_centre_of_the_bonded_atoms_when_clean_eV": -2.02, "largest_move_of_a_slab_atom_Å": 0.11, "wavenumbers_cm-1": "1206i 95 140 220 348 379 535 616 723 1090 1211 1470", "structure_Å": "O1 0.00 0.00 2.06; C2 -0.50 -1.17 1.86; O3 -1.34 -1.71 2.64; H4 -2.25 -2.17 1.70; Ir(s) 0.00 0.72 0.08; Ir(s) -0.04 -2.06 0.07; Ir(s) -2.77 -2.09 0.00"}}, "run_times": ["a search for a fragment's poses with the learned potential PET-MAD (84 atoms): 516 s on 16 vCPUs (AMD EPYC).", "a search for a step's saddles with the learned potential PET-MAD (84 atoms): 671 s on 16 vCPUs (AMD EPYC).", "rev-vdW-DF2 search for a saddle and its ends in our DFT code, with the learned potential PET-MAD choosing the steps, 2 runs (84 atoms): 563 to 976 s each on 16 vCPUs (AMD EPYC).", "rev-vdW-DF2 relaxation of a slab in our DFT code (80 atoms): 58 s on 16 vCPUs (Intel Xeon).", "rev-vdW-DF2 single point on a slab in our DFT code, with a search for lower electronic states, 3 runs (80 to 84 atoms): 29 to 641 s each on 16 vCPUs (AMD EPYC).", "r²SCAN+rVV10 single point on a slab in our DFT code, with a search for lower electronic states, 2 runs (80 to 84 atoms): 193 to 241 s each on 16 vCPUs (AMD EPYC).", "optB88-vdW single point on a slab in our DFT code, with a search for lower electronic states, 2 runs (80 to 84 atoms): 49 to 248 s each on 16 vCPUs (AMD EPYC, Intel Xeon).", "RPBE single point on a slab in our DFT code, with a search for lower electronic states, 2 runs (80 to 84 atoms): 56 to 63 s each on 16 vCPUs (AMD EPYC).", "searches for saddles and their ends with a learned potential, and not DFT (84 atoms): 15 s on one shared H100.", "rev-vdW-DF2 force constants of an adsorbate by finite differences in our DFT code (84 atoms): 932 s on 16 vCPUs (Intel Xeon)."]}